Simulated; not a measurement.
{"formula": "AcMg6In2", "space_group": "P4/mmm", "property": "relaxed structure and formation energy", "method": {"name": "r²SCAN", "program": "dft", "known_error": "On alloys and other crystals with few anions or none in our tests, it missed measured formation enthalpies by 0.05 eV per atom and volumes by 1.5% on average."}, "notes": ["A learned potential took the relaxation's first steps, and DFT finished it. No distortion of lower symmetry was looked for, except any that an order of spins or orbitals brings, so the crystal may be unstable against one.", "The values with spin–orbit coupling rest on a further run, with no atom moved. All the others leave it out.", "The hull is built from a list of measured and predicted phases of these elements, in the same method. Most of those were relaxed by a learned potential and then loosely by DFT, which in a few left the potential's cell as it was.", "The states at the Fermi level are averaged over about 0.1 eV.", "A label such as Mg1 counts that element's sites, in the structure's order.", "The formation energy is relative to fcc Ac, hcp Mg and tetragonal In.", "Our list of phases has no other structure of this formula, so none was compared.", "Actinium has no stable isotope, so this crystal is radioactive."], "structure": {"cell": {"a": 4.694, "c": 10.481}, "sites": [["Ac", "1a", 0, 0, 0], ["Mg", "1b", 0, 0, 0.5], ["Mg", "1d", 0.5, 0.5, 0.5], ["Mg", "4i", 0, 0.5, 0.2985], ["In", "2h", 0.5, 0.5, 0.1362]], "relaxed_in": "r²SCAN", "before_relaxation": {"source": "a calculated one from the Alexandria database", "space_group": "P4/mmm", "cell": {"a": 4.718, "c": 10.462}, "sites": [["Ac", "1a", 0, 0, 0], ["Mg", "1b", 0, 0, 0.5], ["Mg", "1d", 0.5, 0.5, 0.5], ["Mg", "4i", 0, 0.5, 0.2994], ["In", "2h", 0.5, 0.5, 0.1362]]}}, "values": {"formation_energy_eV_per_atom": -0.241, "energy_above_hull_meV_per_atom": 18, "cohesive_energy_eV_per_atom": 2.31, "band_gap_eV": 0.0, "states_at_fermi_level_per_eV_per_atom": 0.34, "unenhanced_sommerfeld_coefficient_mJ_per_K2_per_mol_of_atoms": 0.79, "density_g_per_cm3": 4.33, "volume_Å3_per_atom": 25.66, "magnetic_order": "none", "formation_energy_with_spin_orbit_eV_per_atom": -0.243, "band_gap_with_spin_orbit_eV": 0.0, "states_at_fermi_level_with_spin_orbit_per_eV_per_atom": 0.34, "dimensions_of_bonding": 3, "is_polar": false, "nearest_neighbours_Å": {"In–In": 2.86, "Mg–In": 2.9, "Mg–Mg": 3.16, "Ac–In": 3.61}, "neighbours": {"Ac": "8 In at 3.61 Å and 8 Mg at 3.91 Å", "Mg1": "12 Mg (8 at 3.16 and 4 at 3.32 Å) [cuboctahedron]", "Mg2": "12 Mg (8 at 3.16 and 4 at 3.32 Å)", "Mg3": "2 In at 2.90 Å, 8 Mg (4 at 3.16 and 4 at 3.32 Å) and 2 Ac at 3.91 Å", "In": "1 In at 2.86 Å, 4 Mg at 2.90 Å and 4 Ac at 3.61 Å"}, "lowest_mixture_of_other_formulas": [{"formula": "AcMg2In2", "space_group": "I4/mmm", "share_of_atoms": 0.556, "formation_energy_eV_per_atom": -0.466, "structure_is_by_analogy": true}, {"formula": "Mg", "share_of_atoms": 0.444}], "energy_above_that_mixture_meV_per_atom": 18}, "notes_on_the_results": {"notes": ["The relaxed crystal is itself among the listed phases, one from Alexandria.", "No moments survive from a start with parallel spins."]}, "run_times": {"relaxation_and_ground_state": ["The learned potential PET-MAD, first guess at the structure, which DFT may not use (9 atoms): 14 s on 4 vCPUs (AMD EPYC).", "r²SCAN single point, 4 runs (9 atoms): from 11 s (144 k-points, light settings) to 35 s (75 k-points, spin-polarised) on 4 vCPUs (Intel Xeon), summing to 1.7 min.", "r²SCAN relaxation, 2 runs (9 atoms, 5 steps): 23 s (192 k-points) and 32 s (384 k-points) on 16 vCPUs (Intel Xeon).", "r²SCAN single point with band energies (9 atoms, 196 k-points, bands at 121 k-points): 21 s on 16 vCPUs (Intel Xeon).", "r²SCAN single point with density of states (9 atoms, 72 k-points, 576-point k-mesh for the density of states): 26 s on 4 vCPUs (Intel Xeon).", "r²SCAN+SOC single point with density of states (9 atoms, 72 k-points, 576-point k-mesh for the density of states): 99 s on 16 vCPUs (Intel Xeon).", "Together these used 56 vCPU-minutes."]}}